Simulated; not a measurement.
{"formula": "Mn2O2Se", "space_group": "I4/mmm", "property": "electric field gradients and quadrupole couplings", "method": {"name": "r²SCAN", "program": "dft", "known_error": "In our tests on 74 crystals, none a known magnet or with a U, 83 quadrupole couplings lay typically 10% from the measured ones, but small ones can be far off, and in four salts with nearly degenerate d orbitals Fe's Mössbauer splittings were mostly 1.6 to 3 times too large."}, "notes": ["The gradients are for atoms at rest. Vzz is the tensor's principal value of largest size. A coupling is the size of eQVzz/h, for the isotope's tabulated quadrupole moment Q (Stone, IAEA, INDC(NDS)-0833, 2021).", "The gradients are those of the magnetic state, whose order, uneven filling of the orbitals or slight distortion can give a site a gradient or an asymmetry that the structure's symmetry forbids. Where it makes a site's atoms differ, the largest is given. An NQR line leaves out the hyperfine field of that order, which would split it.", "The remaining notes are on the crystal's structure and ground state.", "Without a U, r²SCAN can turn an insulating oxide or halide with moments into a metal.", "r²SCAN can give a metal moments that are too large, or that the real one lacks, and can choose the wrong order.", "r²SCAN's large moments on Mn made several metals' volumes over 5% too large in our tests."], "caution": "Some of these results are doubtful; see the notes after them.", "structure": {"cell": {"a": 2.89, "c": 16.137}, "sites": [["Mn", "4e", 0, 0, 0.1692], ["O", "4e", 0, 0, 0.3172], ["Se", "2a", 0, 0, 0]], "relaxed_in": "r²SCAN", "starting_structure": "a calculated one from the Alexandria database"}, "values": {"sites": {"Mn": {"Vzz_1e21_V_per_m2": 3.22, "asymmetry": 0.01, "Vzz_axis": "along c", "isotope": "55Mn", "quadrupole_coupling_size_MHz": 25.7, "highest_NQR_line_MHz": 7.71}, "O": {"Vzz_1e21_V_per_m2": -4.62, "asymmetry": 0.01, "isotope": "17O", "quadrupole_coupling_size_MHz": 2.86, "highest_NQR_line_MHz": 0.858}, "Se": {"Vzz_1e21_V_per_m2": -34.2, "asymmetry": 0.02}}}, "ground_state": {"method": "r²SCAN", "program": "dft", "energy_above_hull_meV_per_atom": 116, "magnetic_order": "antiferromagnetic"}, "notes_on_the_results": {"notes": ["By Löwdin's projections, Mn's d orbitals hold 5.24 electrons, and dxy + dx²−y² − (dxz + dyz)/2 − dz² is −0.12, with z along the axis of Vzz. These counts move charge from anions to cations, so they compare only between sites with like neighbours, and to about 0.03 electron. A positive imbalance makes Vzz more positive, but uneven p orbitals, which aren't counted, often outweigh it.", "At O and Se, a coarser mesh of k-points may change the gradient by up to a quarter, or by 0.04 × 10²¹ V/m² where it is small.", "The remaining notes are on the crystal's structure and ground state.", "The crystal's relaxation began in space group P-3m1 with 5 atoms in the primitive cell, and didn't keep that symmetry, though it ended within 0.03 Å of some that it had lacked.", "The pattern of the opposed spins is in doubt, since the order that was lowest in rougher runs seems to lack a change of structure by which the ground state gained.", "Against the structure on which the magnetic orders were first compared, the lowest one's relaxation strains the crystal by up to 40.3% and shifts atoms by up to 0.95 Å."]}, "run_times": {"this_property": ["r²SCAN single point with electric field gradients, 2 runs (10 atoms, spin-polarised): 31 s (1,440 k-points) and 62 s (2,940 k-points) on 16 vCPUs (Intel Xeon).", "r²SCAN single point (10 atoms, 630 k-points, spin-polarised): 14 s on 16 vCPUs (AMD EPYC).", "Together these used 29 vCPU-minutes."]}}